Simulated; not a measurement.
{"formula": "CaLa2TiO6", "space_group": "P2_1/c", "property": "surface energy and band edges", "of": {"face": "(0 0 1)", "terminations": ["half a plane of O, with O at 0.08 Å and CaTi at 0.50 Å beneath it as cut", "half a plane of O, with O at 1.36 Å and 2 La at 1.53 Å beneath it as cut"]}, "method": {"name": "r²SCAN on a slab", "program": "dft"}, "notes": ["The cut leaves half of one plane on each side, and a face that ends in a whole plane can have very different values.", "The cut breaks 16.5 La–O (2.41 to 2.95 Å), 4.5 Ca–O (2.30 Å) and 4.5 Ti–O (1.98 to 1.99 Å) bonds per nm², for the two new faces together.", "The slab's two sides differ, so its energy and stress are their means, and any pair of numbers is in the order of the terminations.", "The slab is bare and stoichiometric. A learned potential (PET-OMat) chose its cut.", "The remaining notes are on the crystal's structure and ground state.", "In a wide-gap oxide of Ti, V, Nb, Ta, Mo or W, the gap in r²SCAN is typically 0 to 15% below the measured edge of absorption, by our tests."], "caution": "Some of these results are doubtful; see the notes after them.", "structure": {"cell": {"a": 5.677, "b": 5.876, "c": 9.906, "beta": 124.73}, "sites": [["Ca", "2a", 0, 0, 0], ["La", "4e", 0.2616, 0.0514, 0.7481], ["Ti", "2d", 0.5, 0, 0.5], ["O", "4e", 0.164, 0.0421, 0.2707], ["O", "4e", 0.2713, 0.6818, 0.0517], ["O", "4e", 0.3837, 0.2202, 0.0619]], "relaxed_in": "r²SCAN", "starting_structure": "a calculated one from the Alexandria database", "slab": {"atoms": 120, "thickness_A": 24.4, "surface_cell": {"a": 5.68, "b": 11.75, "gamma": 90.0}}}, "values": {"mean_surface_energy_J_per_m2": null, "ionisation_energy_eV": null, "electron_affinity_eV": null}, "ground_state": {"method": "r²SCAN", "program": "dft", "energy_above_hull_meV_per_atom": 6, "magnetic_order": "none"}, "notes_on_the_results": {"notes": ["As cut, the slab has an electric field inside, from a polar cut or from charge that passes between its sides, and it wasn't relaxed. Another termination of this face needn't have one. Such a field tilts a slab's levels, and makes its energy depend on its thickness. So its figures are unreliable, and none is given as a value."], "on_the_method": {"known_error": "None applies, since it gives no value."}}, "run_times": {"this_property": ["The learned potential PET-OMat, first guess at the structure, which DFT may not use (20 atoms): 9 s on 4 vCPUs (Intel Xeon).", "The learned potential PET-OMat, screening and relaxations of candidate slabs, 4 runs (at most 128 atoms): from 1.8 min (1 face) to 9.2 min (14 faces) on 16 vCPUs (AMD EPYC), summing to 15 min.", "r²SCAN relaxation in a fixed cell, 6 runs (cell with vacuum): from 21 s (60 atoms, 6 k-points, 8 steps) to 68 s (120 atoms, 4 k-points, 6 steps) on 16 vCPUs, summing to 4.0 min.", "r²SCAN single point, 9 runs: from 11 s (40 atoms, 24 k-points) to 3.3 min (120 atoms, 8 k-points, cell with vacuum) on 16 vCPUs (Intel Xeon), summing to 9.0 min.", "r²SCAN single point, 5 runs: from 18 s (20 atoms, 60 k-points) to 49 s (40 atoms, 6 k-points, cell with vacuum) on 4 vCPUs (Intel Xeon), summing to 2.9 min.", "r²SCAN single point with band energies, 3 runs (cell with vacuum): from 98 s (60 atoms, 12 k-points, bands at 22 k-points) to 3.7 min (120 atoms, 6 k-points, bands at 17 k-points) on 16 vCPUs (Intel Xeon), summing to 7.3 min.", "r²SCAN single point with band energies, 2 runs (20 atoms, bands at 1 k-point): 13 s (36 k-points) and 19 s (24 k-points) on 4 vCPUs (Intel Xeon).", "HSE06 single point with band energies (20 atoms, 24 k-points, bands at 3 k-points): 27 s on 16 vCPUs (Intel Xeon).", "HSE06 single point, 3 runs (cell with vacuum): from 72 s (40 atoms, 6 k-points) to 3.6 min (80 atoms, 4 k-points) on 16 vCPUs (Intel Xeon), summing to 6.8 min.", "Together these used 12 vCPU-hours.", "These runs were for 4 cuts of its faces together."]}}